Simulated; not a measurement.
{"fragment": "Ru", "formula": "Ru", "face": "Ru(0001)", "about": "Part of a network of reactions for the thermal atomic layer deposition of Ru on itself. The slab was cut from the crystal at rev-vdW-DF2's lattice (a = 2.711, c = 4.276 Å), and is 6.4 Å thick, with its lowest 50% of atoms held. In rev-vdW-DF2's tests of this slab with Cl, CO and an adatom, a finer k-mesh than the energies' moved an energy of adsorption by up to 0.01 eV (0.5%), a wider cell (where the site was the same) by 0.01 eV (0.6%), and more held layers by 0.07 eV (3.3%), where the percentages are of those energies' mean size.", "method": "Plane-wave PAW DFT. rev-vdW-DF2 made the structures and vibrations, from starts that learned potentials proposed, and r²SCAN+rVV10, optB88-vdW and RPBE are single points on those structures. optB88-vdW is close kin to rev-vdW-DF2, so their agreement shows little, and RPBE has no dispersion, so it binds large fragments too weakly. A star marks what is adsorbed. Each fragment is alone in its cell on a clean face, where a film that grows is crowded and rough. Energies are electronic, with no zero-point energy unless they say so. The slab is Ru64, with its lowest 32 atoms held, in a cell of 1.02 nm² by 22.5 Å, with a dipole correction. Its k-mesh is 2×2 shifted for structures and 3×3 shifted for energies, which are extrapolated from a Gaussian smearing of 0.2 eV. Each energy had a search for lower electronic states. rev-vdW-DF2's also tested for a magnet, and the other methods have spin only where it found one. Free molecules and solids were relaxed in rev-vdW-DF2 too, in cells and meshes of their own, and each method has one cutoff for them and the slab. Atoms count as bonded within 1.22 times the sum of their covalent radii plus 0.1 Å, and hollows of different stacking aren't told apart. Wavenumbers are with the slab held still, so by the reduced mass the stretch of a bond to one of its atoms is too low, by up to about half where that atom is much the lighter.", "search": "The learned potential PET-MAD relaxed 32 starts, which were made by docking it at random sites. Another learned potential relaxed 48 more starts. DFT relaxed 2 of the proposed structures.", "known_errors": ["Against 9 binding energies of H, O and small molecules on Ru, Rh and Ir, derived from measurements, the mean absolute error was 0.33 eV (29% of the mean size) in rev-vdW-DF2, 0.49 (43%) in r²SCAN+rVV10, 0.33 (29%) in optB88-vdW and 0.29 (25%) in RPBE. In rev-vdW-DF2, all of them were too strong. RPBE's error is mostly that of NH₃ and two alkanes, which it binds too weakly or not at all. In rev-vdW-DF2, 7 differences between them of over 0.2 eV (0.61 on average) were 25% off, and 100% had the right sign. So rev-vdW-DF2 missed our pass mark (0.2 eV and 25%, with differences under 50% off and 85% right in sign). Trends between faces are barely tested. No measured case had a halogen, a precursor or a large ligand, or was on Mo or a compound.", "A random 75 early fragments were searched again, about three times as hard and from another seed. In rev-vdW-DF2 that found a state over 0.1 eV lower (3% of a mean formation energy) in 6 of them, by at most 0.8 eV. The larger ones among them had had about 50 to 65 starts on PET-MAD, where later ones have 112."], "formation_energy_eV": {"reaction": "Ru(solid) → Ru*", "rev-vdW-DF2": 1.34, "r²SCAN+rVV10": 1.37, "optB88-vdW": 1.26, "RPBE": 1.24, "range": "0.13 eV, 10% of their mean size (0.11 eV without RPBE)", "signs": "agree"}, "in_rev-vdW-DF2": {"bonded": "Ru to 3 Ru", "bonds_to_the_slab_Å": {"Ru1–Ru(s)": [2.38, 2.38, 2.38]}, "bader_charge_e": -0.05, "work_function_eV": {"clean": 5.3, "with_it": 4.9}, "d_band_centre_of_the_bonded_atoms_when_clean_eV": -1.46, "largest_move_of_a_slab_atom_Å": 0.16, "wavenumbers_cm-1": "114 116 211", "poses_and_their_eV_above_it_on_the_structures_mesh": [["Ru to 3 Ru", 0.0], ["Ru to 3 Ru", 0.49]], "structure_Å": "Ru1 0.00 0.00 1.72; Ru(s) -1.48 -0.86 0.07; Ru(s) 1.48 -0.85 0.06; Ru(s) 0.01 1.71 0.07"}, "run_times": ["a search for a fragment's poses with the learned potential PET-MAD (65 atoms): 34 s on 16 vCPUs (AMD EPYC).", "relaxations with a learned potential, and not DFT (65 atoms): 2 s on one shared H100.", "rev-vdW-DF2 relaxation of a slab, 3 runs (64 to 65 atoms): 29 to 94 s each on 16 vCPUs (AMD EPYC).", "rev-vdW-DF2 single point on a slab, with a search for lower electronic states, 3 runs (64 to 65 atoms): 16 to 310 s each on 16 vCPUs (AMD EPYC).", "r²SCAN+rVV10 single point on a slab, with a search for lower electronic states, 2 runs (64 to 65 atoms): 101 to 130 s each on 16 vCPUs (AMD EPYC).", "optB88-vdW single point on a slab, with a search for lower electronic states, 2 runs (64 to 65 atoms): 32 to 33 s each on 16 vCPUs (AMD EPYC).", "RPBE single point on a slab, with a search for lower electronic states, 2 runs (64 to 65 atoms): 24 to 31 s each on 16 vCPUs (AMD EPYC).", "rev-vdW-DF2 force constants of an adsorbate by finite differences in the DFT code (65 atoms): 63 s on 16 vCPUs (AMD EPYC)."]}